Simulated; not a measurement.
{"formula": "YPdBi", "space_group": "P6_3mc", "property": "Bader charges", "method": {"name": "r²SCAN, with Bader's analysis of the density", "program": "our DFT code", "known_error": "In our tests on over 100 crystals, our DFT code's and VASP's mean charges of an element differed by 0.01 e in the median, and by about 0.3 e at most, in perchlorates, where our DFT code's match a calculation with all the electrons."}, "notes": ["A Bader charge is not an oxidation state: in a salt it's usually smaller, and in an alloy it also counts how the atoms share the space.", "Our own script averages the atoms' charges, and gives any maximum of the density on a bond between two like atoms of a non-metal or metalloid to those atoms.", "Electrons between the atoms, as in an electride, count as an atom's unless the density has a maximum there.", "The values leave out spin–orbit coupling."], "values": {"mean_charges_e": {"Y": 1.69, "Pd": -0.96, "Bi": -0.73}, "mean_basin_volumes_Å3": {"Y": 16.6, "Pd": 23.9, "Bi": 31.4}}, "structure": {"cell": {"a": 4.666, "c": 7.624}, "sites": [["Y", "2a", 0, 0, 0], ["Pd", "2b", "1/3", "2/3", 0.1518], ["Bi", "2b", "1/3", "2/3", 0.7697]], "relaxed_in": "r²SCAN", "starting_structure": "a calculated one from the Alexandria database"}, "ground_state": {"method": "r²SCAN", "program": "our DFT code", "energy_above_hull_meV_per_atom": 91, "magnetic_order": "none"}, "notes_on_the_results": {"notes": ["The remaining notes are on the crystal's structure and ground state.", "The crystal lies 91 meV per atom above another structure of this formula, one from the Materials Project in space group F-43m.", "Spin–orbit coupling takes the ground state's density of states at the Fermi level from 0.08 to 0.06 per eV per atom."]}, "run_times": {"this_property": ["Our DFT code, r²SCAN single point with Bader charges (6 atoms, 847 k-points): 36 s on 4 vCPUs (Intel Xeon)."]}}